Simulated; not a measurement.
{"formula": "Sc2MnZn", "space_group": "P4/mmm", "property": "magnetic ground state among collinear orders", "method": {"name": "r²SCAN", "program": "dft", "known_error": "On metals of V to Ni other than oxides and halides in our tests, it told rightly whether a magnet has a net moment or is an antiferromagnet in 82 of 96, made strong magnets' net moments 14% too large on average, and gave moments to 13 of 22 that have no magnetic order. Its competing phases and elements may have used any of our builds. Put on one zero, their energies agreed within 0.13 meV per atom in nine of ten, but about one magnetic run in fifty ended in another state."}, "notes": ["The moments are spins alone, and a site's is that within a sphere whose radius is about 0.4 of its atom's shortest bond.", "Moments that are too large can reverse the polarisation's sign, as they do in iron.", "In our tests r²SCAN made most magnetic metals' net moments too large, a few by over half. A weak moment can be several times too large, and even a large one may not be real."], "caution": "Some of these results are doubtful; see the notes after them.", "structure": {"cell": {"a": 3.352, "c": 6.755}, "sites": [["Sc", "2g", 0, 0, 0.2502], ["Mn", "1c", 0.5, 0.5, 0], ["Zn", "1d", 0.5, 0.5, 0.5]], "relaxed_in": "r²SCAN", "starting_structure": "a calculated one from the Alexandria database"}, "values": {"magnetic_order": "ferromagnetic", "kind_of_order_is_decided_in_this_method": true, "net_moment_μB_per_formula_unit": 2.88, "magnetisation_T": 0.44, "site_moments_μB": {"Sc": -0.29, "Mn": 3.88, "Zn": -0.03}, "spin_polarisation_at_fermi_level_percent": -34, "list_of_orders": [{"order": "parallel spins", "energy_meV_per_magnetic_atom": 0}, {"order": "spins opposed in none of the Mn–Mn pairs at 3.36 Å and half at 6.71 Å", "energy_meV_per_magnetic_atom": 8.7}, {"order": "spins opposed in none of the Mn–Mn pairs at 3.36 Å and all at 6.71 Å", "energy_meV_per_magnetic_atom": 29}, {"order": "spins opposed in half of the Mn–Mn pairs at 3.36 Å and all at 6.71 Å", "energy_meV_per_magnetic_atom": 101}, {"order": "spins opposed in all of the Mn–Mn pairs at 3.36 Å and none at 6.71 Å", "energy_meV_per_magnetic_atom": 230}]}, "ground_state": {"method": "r²SCAN", "program": "dft", "energy_above_hull_meV_per_atom": 41}, "notes_on_the_results": {"notes": ["By their coarse meshes of k-points, the list's energies can be several meV off.", "The polarisation is averaged over about 0.1 eV, and is negative since it favours the minority spin.", "The opposed moments on Sc are too small to count in the order's name, and over 0.5 μB they would make it ferrimagnetic.", "This is the lowest state found from seven collinear starts. The list's distances and energies, per Mn, are from rougher runs with fewer k-points, on the structure relaxed from parallel spins. With the two compared states relaxed and with the full k-points, the best other state of short period (spins opposed in half of the pairs at 3.36 Å and all at 6.71 Å) lies 23 meV per Mn higher. An order that turns over less often, as with two layers up and two down, or unevenly, as with one spin in four, lies closer to parallel spins, at +9.2 meV per Mn with the full k-points, but isn't counted as the best other state. The list leaves out further states, from +109 up.", "The best other state, which lay at +101 meV per Mn in the rougher runs, has relaxed into a structure that differs from the ground state's by a strain of up to 4.7% and shifts of up to 0.04 Å. A start with parallel spins that is relaxed from there reaches no clearly lower form."]}}